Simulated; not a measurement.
{"formula": "HfO2", "space_group": "P4_2/nmc", "property": "Seebeck coefficient against doping and temperature", "of": {"carriers": "electrons"}, "method": {"name": "Boltzmann equation at a constant relaxation time, on HSE06's bands with spin–orbit coupling, as our own script fitted them to its levels and r²SCAN's", "program": "The DFT code and BoltzTraP2 26.3.1", "known_error": "In our only tests with gaps over 1 eV in r²SCAN, on three oxides and TiCoSb, whose gaps reach 2.2 eV, it fell short of all 14 measured coefficients, typically by a third."}, "notes": ["BoltzTraP2 interpolated the bands from 294 k-points that symmetry leaves distinct, and misses further points near the edges by about 2 meV.", "Each mass is that of one parabolic band with as many electrons and the same conductivity or Seebeck coefficient.", "The values without an axis are for grains of all orientations side by side.", "While one sign of carrier conducts, the coefficient depends on how the relaxation time changes with energy, and not on its length. The second set of values has scattering in proportion to the density of states, which in doped crystals missed measurements by more, nearly always falling short, and sometimes had the wrong sign.", "Doping only moves the Fermi level in the static crystal's bands, which is crude at 10²¹ per cm³. Phonon drag and polarons are left out, and whether the crystal can be so doped or so heated isn't calculated.", "The remaining notes are on the crystal's structure and ground state.", "The gap in r²SCAN is typically 20 to 30% too narrow, by our tests."], "caution": "Some of these results are doubtful; see the notes after them.", "values": {"net_doping_per_cm3": [1e+18, 1e+19, 1e+20, 1e+21], "seebeck_coefficient_microvolt_per_K": {"300 K": [-505, -312, -148, -45], "600 K": [-621, -424, -237, -100], "900 K": [-698, -500, -308, -154]}, "seebeck_coefficient_with_scattering_by_density_of_states_microvolt_per_K": {"300 K": [-424, -232, -83, -16], "600 K": [-535, -339, -160, -31], "900 K": [-602, -405, -215, -57]}, "seebeck_coefficient_by_axis_microvolt_per_K": {"a": {"300 K": [-509, -316, -152, -45], "600 K": [-625, -428, -240, -102], "900 K": [-702, -505, -312, -160]}, "c": {"300 K": [-497, -303, -138, -46], "600 K": [-612, -414, -228, -92], "900 K": [-684, -486, -294, -136]}}, "conductivity_over_relaxation_time_1e18_per_ohm_m_s": {"300 K": [0.032, 0.31, 3.1, 25], "600 K": [0.029, 0.29, 2.9, 24], "900 K": [0.026, 0.26, 2.5, 21]}, "conductivity_over_relaxation_time_by_axis_1e18_per_ohm_m_s": {"a": {"300 K": [0.033, 0.33, 3.3, 28], "600 K": [0.032, 0.32, 3.1, 27], "900 K": [0.028, 0.28, 2.8, 24]}, "c": {"300 K": [0.029, 0.28, 2.6, 20], "600 K": [0.024, 0.24, 2.3, 19], "900 K": [0.02, 0.2, 2.0, 16]}}, "fermi_level_above_the_conduction_band_bottom_eV": {"300 K": [-0.08, -0.02, 0.07, 0.26], "600 K": [-0.23, -0.11, 0.02, 0.23], "900 K": [-0.41, -0.23, -0.04, 0.19]}, "conductivity_mass_in_electron_masses": {"300 K": [0.89, 0.9, 0.92, 1.1], "600 K": [0.96, 0.97, 0.99, 1.2], "900 K": [1.1, 1.1, 1.1, 1.3]}, "seebeck_mass_in_electron_masses": {"300 K": [1.1, 1.1, 1.3, 1.5], "600 K": [1.3, 1.4, 1.4, 1.8], "900 K": [1.6, 1.6, 1.7, 2.1]}, "highest_power_factor_over_relaxation_time_1e10_W_per_m_K2_s": {"300 K": 7.2, "600 K": 24, "900 K": 50}, "doping_at_that_power_factor_per_cm3": {"300 K": 2e+20, "600 K": 1e+21, "900 K": 1e+21}, "seebeck_coefficient_at_that_power_factor_microvolt_per_K": {"300 K": -110, "600 K": -100, "900 K": -154}, "gap_of_these_bands_eV": 6.37}, "structure": {"origin_choice": 2, "cell": {"a": 3.577, "c": 5.202}, "sites": [["Hf", "2a", 0.75, 0.25, 0.75], ["O", "4d", 0.25, 0.25, 0.0539]], "relaxed_in": "r²SCAN", "starting_structure": "a calculated one from the Materials Project"}, "ground_state": {"method": "r²SCAN", "program": "dft", "energy_above_hull_meV_per_atom": 48, "magnetic_order": "none"}, "notes_on_the_results": {"notes": ["The bands are r²SCAN's, corrected by a fit to HSE06's own levels at 63 k-points. Near the edges the fit misses a point that is left out of it by about 5 meV, on average.", "The bands have a gap of 6.37 eV, against a gap of 5.27 eV in r²SCAN with spin–orbit coupling.", "Within 0.3 eV of their bottom, the conduction bands have minima at Γ (one valley) and at Γ (one valley, 0.06 eV higher).", "The highest power factor is sought among the dopings of 10¹⁷ to 10²¹ per cm³ that give the coefficient the carriers' own sign, and leave the Fermi level within 0.5 eV of the gap. At 600 and 900 K it is still rising at one of those limits.", "The remaining notes are on the crystal's structure and ground state.", "The crystal lies 48 meV per atom above another structure of this formula, a measured one (COD 1528988) in space group P2_1/c."]}, "run_times": {"this_property": ["r²SCAN+SOC single point with band energies, 3 runs (6 atoms, 150 k-points): from 28 s (bands at 15 k-points) to 50 s (bands at 49 k-points) on 4 vCPUs, summing to 2.1 min.", "r²SCAN+SOC single point with band energies, 2 runs (6 atoms, 150 k-points): 15 s (bands at 113 k-points) and 17 s (bands at 112 k-points) on 16 vCPUs (AMD EPYC).", "Gaussian-process model of a hybrid's correction to the bands, 3 runs: 2 to 3 s each on 4 vCPUs (AMD EPYC), summing to 7 s.", "HSE06+SOC single point with band energies, 2 runs (6 atoms, 64 k-points, light settings): 3.3 min (bands at 20 k-points) and 4.8 min (bands at 28 k-points) on 16 vCPUs (AMD EPYC).", "BoltzTraP2, band interpolation and Boltzmann transport (6 atoms, 10 bands, 294 irreducible k-points): 13 s on 4 vCPUs (AMD EPYC).", "BoltzTraP2, band interpolation and search for valleys (6 atoms, 10 bands, 294 irreducible k-points): 7 s on 4 vCPUs (AMD EPYC).", "Together these used 2.5 vCPU-hours."]}}